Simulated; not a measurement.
{"formula": "CuVO3F", "space_group": "P-1", "property": "lattice thermal conductivity", "of": {"temperature_K": 600}, "method": {"name": "the phonons' Boltzmann equation with three-phonon, four-phonon and isotope scattering but none by spins, and wave-like tunnelling between branches, on forces from r²SCAN", "program": "The DFT code, phono3py 4.13 and FourPhonon 1.3, with our own scripts for the force constants", "known_error": "In our test of r²SCAN near 300 K on 7 crystals with such strongly damped phonons, it was typically a factor of 1.4 from the measured value, and mostly too low. None of those was a metal or a magnet, or held hydrogen."}, "notes": ["The crystal is taken as perfectly ordered, and any mixing of its elements on one kind of site, as in a solid solution, would usually lower the conductivity, and greatly if their masses differ widely.", "The conductivity is a mean over directions, for the perfect lattice as it is at 0 K, whether or not that survives to this temperature.", "The force constants were fitted to the forces in 142 randomly displaced supercells, with Born charges found by perturbation theory with PBEsol+U, on the crystal as relaxed in that, with a U of 7 eV on Cu and 2.4 eV on V.", "The forces are those of the antiferromagnetic state that was calculated, at 0 K. Heat that the spins carry is left out, and so is their scattering of phonons. That scattering would lower the lattice's part, above all where the spins are disordered. In our test at 300 K, MnF₂, MnO and MnTe, and NiO and Fe₂O₃ with a U, came out at 0.7 to 1.4 times their measured conductivities, but Cr₂O₃ at 3.4 times.", "The strongest bonds set the cubic forces' share, which says little of a loosely held atom.", "The carriers' medians are weighted by the heat that each mode carries, and that of the free path needn't be the product of the other two. These medians follow whichever modes still carry the heat, so more scattering can raise them.", "The carriers' speed along a direction is only its part that way, and the figures that name no direction are of the mean.", "Branches are counted from the lowest at each wavevector.", "The phonons' mesh has 735 wavevectors, and a listed mode's share of the heat is that of all its equivalent wavevectors together. The modes nearest Γ also stand for the longer waves that the mesh misses, so their shares, and those of the lowest frequencies, depend on the mesh. The four-phonon rates are sampled at random, so the lifetime and share of a mode that is scattered mostly that way can be far off.", "Tunnelling between branches is in the conductivity, and is left out of the shares of the heat and of the medians.", "An element's sites are numbered in the order in which the structure lists them.", "The heat capacity and the diffusivity too are the vibrations' alone.", "Wavevectors q are in the reciprocal axes of the conventional cell.", "The remaining notes are on the crystal's structure and ground state.", "r²SCAN can choose the wrong magnetic order, or give one to a crystal that really has none."], "caution": "Some of these results are doubtful; see the notes after them.", "structure": {"cell": {"a": 3.514, "b": 6.377, "c": 6.368, "alpha": 67.47, "beta": 87.75, "gamma": 83.04}, "sites": [["Cu", "2i", 0.2161, 0.3448, 0.2054], ["V", "2i", 0.2419, 0.1676, 0.7871], ["O", "2i", 0.1869, 0.3941, 0.887], ["O", "2i", 0.2224, 0.3075, 0.513], ["O", "2i", 0.2527, 0.9157, 0.1448], ["F", "2i", 0.312, 0.8576, 0.7415]], "relaxed_in": "r²SCAN", "starting_structure": "a calculated one from the Open Quantum Materials Database"}, "values": {"conductivity_W_per_m_K": 3.5, "conductivity_by_axis_W_per_m_K": {"a": 3.8, "b": 2.7, "c": 3.8}, "principal_conductivities_W_per_m_K": [2.0, 3.8, 4.6], "isotopically_pure_conductivity_W_per_m_K": 3.5, "conductivity_in_100_nm_grains_W_per_m_K": 3.1, "conductivity_by_axis_within_one_100_nm_grain_W_per_m_K": {"a": 3.5, "b": 2.4, "c": 3.4}, "frequency_below_which_heat_is_carried_in_100_nm_grains_cm-1": {"50%": 107, "90%": 448}, "percent_of_heat_by_the_lowest_three_branches_in_100_nm_grains": 52, "lattice_thermal_diffusivity_mm2_per_s": 0.99, "isochoric_heat_capacity_MJ_per_m3_K": 3.5, "heat_carriers": {"median_free_path_nm": 6.0, "median_speed_km_per_s": 3.3, "median_lifetime_ps": 1.7, "percent_of_heat_capacity_that_carries_half_the_heat": 1.4}, "heat_carriers_along_the_best_direction": {"median_speed_km_per_s": 2.7, "median_lifetime_ps": 1.8, "percent_of_heat_capacity_that_carries_half_the_heat": 0.93}, "heat_carriers_along_the_worst_direction": {"median_speed_km_per_s": 1.7, "median_lifetime_ps": 1.7, "percent_of_heat_capacity_that_carries_half_the_heat": 1.1}, "frequency_below_which_heat_is_carried_cm-1": {"50%": 85, "90%": 404}, "percent_of_heat_by_frequency_cm-1": {"0 to 100": 55, "100 to 200": 21, "200 to 300": 7, "300 to 400": 7, "400 to 500": 3, "500 to 600": 2, "600 to 700": 1, "over 700": 4}, "percent_of_heat_by_branch": {"1": 20, "2": 21, "3": 17, "4": 4, "5": 5, "6": 3, "7 to 36": 30}, "modes_that_carry_the_most_heat": [{"branch": 2, "at": "q = (0, 0, 1/7)", "equivalent_wavevectors": 2, "frequency_cm-1": 29, "speed_km_per_s": 3.7, "lifetime_ps": 35, "percent_of_heat": 3.2}, {"branch": 1, "at": "q = (1/15, 0, 0)", "equivalent_wavevectors": 2, "frequency_cm-1": 20, "speed_km_per_s": 3.5, "lifetime_ps": 38, "percent_of_heat": 2.4}, {"branch": 3, "at": "q = (0, 1/7, 0)", "equivalent_wavevectors": 2, "frequency_cm-1": 53, "speed_km_per_s": 7.3, "lifetime_ps": 5.7, "percent_of_heat": 1.9}, {"branch": 3, "at": "q = (1/15, 0, 0)", "equivalent_wavevectors": 2, "frequency_cm-1": 47, "speed_km_per_s": 7.3, "lifetime_ps": 6.8, "percent_of_heat": 1.9}, {"branch": 3, "at": "q = (0, 1/7, 1/7)", "equivalent_wavevectors": 2, "frequency_cm-1": 64, "speed_km_per_s": 7.3, "lifetime_ps": 5.2, "percent_of_heat": 1.8}, {"branch": 3, "at": "q = (0, 0, 1/7)", "equivalent_wavevectors": 2, "frequency_cm-1": 63, "speed_km_per_s": 7.7, "lifetime_ps": 3.5, "percent_of_heat": 1.4}, {"branch": 1, "at": "q = (0, 0, 1/7)", "equivalent_wavevectors": 2, "frequency_cm-1": 19, "speed_km_per_s": 2.6, "lifetime_ps": 31, "percent_of_heat": 1.3}, {"branch": 3, "at": "q = (1/15, 0, −1/7)", "equivalent_wavevectors": 2, "frequency_cm-1": 70, "speed_km_per_s": 7.2, "lifetime_ps": 4.6, "percent_of_heat": 1.3}], "heat_capacity_weighted_anharmonic_linewidth_percent_of_frequency": 5.8, "cubic_forces_at_classical_thermal_displacements_percent_of_harmonic": 22, "four_phonon_percent_of_heat_carrying_phonons_scattering": 16, "tunnelling_percent_of_conductivity": 26}, "ground_state": {"method": "r²SCAN", "program": "dft", "energy_above_hull_meV_per_atom": 0, "magnetic_order": "antiferromagnetic"}, "notes_on_the_results": {"notes": ["The direction of the lowest principal value lies 31° from the normal to a and c.", "The conductivity would be 16% higher without four-phonon scattering, and unchanged in the relaxation-time approximation.", "Our own correction for the longest sound waves, which phono3py's mesh samples poorly, gives 9% of the conductivity.", "The grains' walls are taken to scatter every phonon. The conductivity in grains includes 0.89 W/(m K) of tunnelling, which was calculated again with the walls' scattering added to the modes' widths. The values by axis within one grain include tunnelling.", "Tunnelling isn't calculated again for the mean values without four-phonon scattering and with one isotope of each element, but is held at 0.89 W/(m K).", "By the fitted force constants, the lowest optical mode at Γ is 97 cm⁻¹, with 89% of its kinetic energy on Cu; and the lowest mode of the waves that double the cell, at q = (0, 0, 1/2), is 56 cm⁻¹, with 35% of its kinetic energy on V, 28% on O (12% on O1 and 11% on O3), 25% on Cu and 11% on F. A mode can be low because its atoms are heavy, so these shares needn't show which atom is held most loosely.", "At 600 K its phonons are strongly damped. Heat then also shifts their frequencies, which is left out, and can change the value by a third or more.", "A separate calculation of its harmonic spectrum, by frozen waves, found no imaginary mode at its own wavevectors.", "The remaining notes are on the crystal's structure and ground state.", "Without a U, the gap in r²SCAN of a compound with moments on an open d shell can be several times too narrow."]}, "run_times": {"this_property": ["Drawing of randomly displaced supercells: 3 s on 4 vCPUs (Intel Xeon).", "r²SCAN single point, 146 runs (spin-polarised): from 13 s (36 atoms, 18 k-points) to 62 s (60 atoms, 32 k-points) on 16 vCPUs, summing to 56 min.", "PBEsol+U single point, 4 runs (12 atoms, spin-polarised): from 11 s (48 k-points, light settings) to 25 s (84 k-points) on 4 vCPUs (AMD EPYC), summing to 81 s.", "PBEsol+U single point (12 atoms, 324 k-points, spin-polarised): 27 s on 16 vCPUs (AMD EPYC).", "PBEsol+U search for the lowest filling of the orbitals, 2 runs (12 atoms, 24 k-points, spin-polarised, light settings): 15 to 28 s each on 4 vCPUs (AMD EPYC).", "PBEsol+U relaxation (12 atoms, 84 k-points, spin-polarised, 7 steps): 8 s on 16 vCPUs (AMD EPYC).", "PBEsol+U single point with band energies, 3 runs (12 atoms, 324 k-points, spin-polarised): from 23 s (bands at 61 k-points) to 37 s (bands at 221 k-points) on 16 vCPUs (AMD EPYC), summing to 83 s.", "PBEsol+U DFPT permittivity and Born charges with their ground state (12 atoms, 128 k-points, further k-points of its own for the field's response, spin-polarised): 56 s on 16 vCPUs (AMD EPYC).", "phono3py and FourPhonon, phonon Boltzmann transport with three-phonon scattering and randomly sampled four-phonon processes, after a fit of force constants to given forces (12 atoms, 735 three-phonon q-points): 6.3 min on 16 vCPUs (AMD EPYC).", "Together these used 18 vCPU-hours."]}}